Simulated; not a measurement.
{"material": "amorphous SiO₂/largely crystalline HfO₂ with an oxide layer of 50% Yb and 50% Zr, at 3.6×10¹⁴ cations/cm²", "family": "thinner and thicker dipole layers between amorphous silica and largely crystalline hafnia", "design": {"dopant": "Zr", "codopant": "Yb", "share": 50, "cations": 4}, "added_cations_1e14_per_cm2": {"Yb": 1.81, "Zr": 1.81}, "method": "Learned potentials made this structure. NEP89 quenched the two films, and PET-MAD relaxed them, and then, with every mass set to 25 u, melted the middle of the stack at 5000 K, held it at 3200 K for 4.5 ps, cooled it to 1400 K in 9 ps and then to 100 K, and relaxed it. r²SCAN in VASP at 420 eV (PAW, Γ point, dipole correction) then relaxed it for up to 12 steps, towards 0.12 eV/Å. Atoms tagged 0 stayed where the potentials put them, and those tagged 2 moved as one body. A threshold shift is the vacuum step of a blank, which is the same stack with a layer of HfO₂, less this stack's. The learned potential is poor for open 4f shells, so it melted Lu in place of Yb, and only the DFT relaxation tells the two apart. There Yb is trivalent, with its 4f electrons held in the core, so their levels are left out of the gap. Our DFT code has no PAW file of Eu, Gd or Yb with 4f in the core, so VASP calculated these cells. The undoped ones are our DFT code's. The blank's layer has as many cations as this one. What HSE06 adds to the blank is taken from a blank with eight. No cell was tested for whether bonds still join the silica to the hafnia.", "check_against_measurements": "At this dose the method failed its check. With La, Al and Y, mean shifts from the blank were 0.165 V off, where predicting no shift gives 0.166, though the three came out in the measured order. From the stack with no layer, which wasn't the check's zero, they were 0.05 V off. The measured values were interpolated or scaled from other doses, and the other elements and quantities are unchecked at this one. No measured shift was compared for Yb. No measured shift was compared for Zr.", "limits": "There is no silicon channel, gate metal or fixed charge, and the layer was put at the interface by hand. The potentials have no explicit long-range electrostatics. PET-MAD's energies favour large dipoles more than r²SCAN's do, so it probably exaggerates differences between layers. The slab's free faces can set its gap. The melt's height is fixed by an assumed volume for each oxide, which the added thickness mostly repeats.", "note": "This is one small glass. Its step scatters from glass to glass by 0.6 to 1.2 V, depending on the layer, so only the mean of many is a prediction. A state's shares are of its weight inside VASP's PAW spheres, and another division would give other shares.", "zero_of_the_shifts": "The blank only adds HfO₂ to HfO₂, which should shift nothing, yet its vacuum step lies 0.21 ± 0.05 V from that of the stack with no layer, for an unknown cause. So the zero of these shifts is unsure by about that much, and those from the blank were mostly more negative than the measured ones. This layer's mean shift is negative from the blank and positive from the stack with no layer, so the calculation doesn't show which way it moves a threshold.", "threshold_shift_of_all_cells_V": {"mean": -0.121, "standard_error": 0.069, "cells": 128, "mean_from_the_stack_with_no_layer": 0.092}, "r2SCAN": {"vacuum_step_hafnia_less_silica_eV": -0.326, "slab_gap_eV": 4.321, "highest_filled_state_shares": {"O": 0.93, "Si": 0.0, "Hf": 0.06, "Zr": 0.01, "Yb": 0.0}, "lowest_empty_state_shares": {"O": 0.12, "Si": 0.01, "Hf": 0.3, "Zr": 0.55, "Yb": 0.02}, "threshold_shift_V": -0.862, "largest_force_left_eV_per_angstrom": 0.111, "dopants": {"Yb": {"effective_coordination_number": 5.67, "oxygen_bond_angstrom": 2.204, "share_of_its_oxygens_on_Si": 0.58, "share_of_its_oxygens_on_Hf": 0.58}, "Zr": {"effective_coordination_number": 5.18, "oxygen_bond_angstrom": 2.084, "share_of_its_oxygens_on_Si": 0.55, "share_of_its_oxygens_on_Hf": 0.55}}, "Si_O_Si_bridges": 43, "oxygens_on_one_Si": 10, "O_O_bonds": 0}, "structure_from_the_learned_potentials": {"cell_angstrom": [10.5, 10.5, 28.0], "elements": "O O O O O O Si O O O O O Si Si O O Si O O Si O O Si Si O O O Si O Si Si O O O O O Si O O O Si O O Si Si Si O Si Si Si Si Si O O Si Si O O O O O Si O O Si O O O O O O O Hf O Hf Hf O Hf Hf Hf O Hf O O O O O O O Hf Hf O Hf Hf O O O O Hf O O O Hf O O O O Hf O O O O O Hf O O O Hf Hf Hf O Hf O O O Hf Hf O O O O O O O O O O Hf Hf O O O Hf O Zr O O O Yb O Zr O Yb O O", "tags": "11011101000011110100001111110101011001101010001011111001111110011000000121112121222212212121211121221121211211122111211112222122112212222121112211111111111", "positions_angstrom": [[9.889, 3.666, 10.606], [3.856, 9.438, 12.233], [5.738, 10.232, 6.264], [8.463, 0.216, 15.292], [3.507, 4.471, 13.101], [4.359, 0.885, 10.6], [6.43, 6.566, 7.493], [10.271, 4.104, 13.188], [1.25, 0.537, 7.378], [0.655, 1.933, 5.257], [3.642, 8.702, 6.703], [6.142, 5.999, 9.014], [6.342, 2.311, 12.373], [4.985, 6.604, 10.006], [10.076, 1.286, 9.036], [5.321, 7.281, 14.12], [0.728, 7.141, 7.894], [2.238, 1.832, 9.403], [9.621, 7.134, 5.347], [8.644, 1.46, 8.232], [10.139, 5.967, 7.651], [3.02, 0.403, 5.584], [4.673, 4.55, 12.005], [0.523, 1.22, 12.48], [9.912, 8.645, 13.91], [9.62, 1.201, 11.608], [1.349, 5.222, 11.253], [3.104, 4.189, 14.648], [0.461, 9.756, 5.152], [6.118, 7.002, 12.741], [0.999, 1.764, 8.414], [4.195, 5.377, 10.711], [2.16, 6.698, 7.241], [0.803, 7.214, 9.517], [7.779, 2.925, 11.881], [4.944, 6.432, 6.778], [1.363, 0.512, 5.761], [7.921, 2.244, 9.461], [7.682, 7.357, 12.87], [7.773, 0.113, 8.006], [3.263, 0.565, 9.507], [8.379, 9.39, 5.835], [6.171, 0.699, 12.305], [7.14, 9.61, 6.892], [4.124, 10.233, 6.642], [3.674, 7.267, 7.413], [3.814, 1.303, 13.221], [10.28, 2.947, 6.242], [0.87, 6.764, 11.07], [9.272, 7.322, 13.319], [2.368, 9.3, 11.557], [8.89, 2.404, 10.778], [9.294, 6.163, 14.478], [0.056, 8.493, 7.298], [9.87, 8.713, 5.845], [4.538, 0.424, 12.137], [1.345, 10.343, 12.252], [1.948, 7.766, 11.747], [5.221, 3.119, 11.544], [3.514, 6.749, 17.012], [1.361, 2.533, 11.905], [9.252, 5.818, 6.295], [8.962, 2.128, 6.78], [5.58, 7.483, 11.26], [0.531, 3.925, 11.759], [9.746, 4.379, 5.651], [3.961, 7.389, 9.008], [6.796, 8.162, 7.556], [7.65, 5.815, 6.7], [4.055, 0.388, 8.135], [0.745, 3.134, 7.557], [2.453, 9.735, 9.981], [5.217, 6.902, 21.318], [6.642, 6.64, 17.316], [5.342, 0.527, 17.601], [7.228, 1.673, 15.362], [5.217, 3.018, 22.791], [7.044, 8.092, 18.636], [3.467, 4.314, 22.421], [1.391, 0.551, 17.729], [1.717, 3.018, 22.794], [6.968, 9.565, 22.419], [10.467, 0.535, 21.033], [6.967, 3.064, 20.837], [10.099, 9.989, 17.803], [5.22, 8.27, 22.789], [5.217, 0.21, 22.843], [1.453, 10.25, 15.875], [3.465, 3.063, 20.836], [8.599, 6.079, 16.529], [3.467, 9.564, 22.419], [8.739, 2.185, 19.211], [6.965, 4.314, 22.421], [10.23, 3.365, 18.543], [6.856, 9.933, 18.175], [1.7, 6.921, 19.106], [3.467, 0.536, 21.029], [8.517, 8.099, 16.536], [8.715, 6.9, 21.319], [10.471, 8.314, 20.833], [4.382, 4.48, 15.567], [8.415, 4.593, 18.236], [10.468, 9.562, 22.42], [10.339, 4.743, 16.756], [3.468, 5.786, 21.032], [0.38, 7.385, 16.905], [8.727, 3.106, 15.126], [1.717, 6.9, 21.317], [0.208, 2.169, 16.997], [2.406, 2.764, 14.965], [6.407, 2.837, 13.89], [8.718, 8.269, 22.79], [8.717, 0.211, 22.848], [6.923, 3.373, 18.762], [5.169, 1.751, 19.244], [4.169, 9.442, 17.464], [10.468, 3.062, 20.839], [9.837, 9.446, 15.739], [0.114, 8.294, 18.717], [3.477, 3.089, 18.719], [1.609, 1.924, 19.254], [5.218, 1.651, 21.318], [3.468, 8.313, 20.834], [1.717, 5.46, 22.844], [5.217, 5.46, 22.846], [1.651, 5.851, 17.034], [1.717, 1.65, 21.321], [8.718, 3.019, 22.794], [6.037, 5.328, 12.594], [1.887, 4.292, 18.296], [8.714, 5.46, 22.847], [6.966, 5.786, 21.031], [1.86, 9.458, 18.88], [6.971, 8.315, 20.834], [1.717, 8.268, 22.788], [6.97, 0.538, 21.031], [1.718, 0.209, 22.846], [3.445, 8.081, 18.645], [10.466, 4.314, 22.423], [5.224, 7.39, 19.277], [7.098, 5.294, 15.372], [8.836, 7.288, 19.167], [8.719, 1.651, 21.322], [10.465, 5.786, 21.033], [0.263, 3.216, 15.132], [1.837, 5.117, 15.117], [3.324, 1.556, 17.3], [9.978, 6.882, 11.904], [3.237, 0.803, 15.124], [5.098, 4.221, 18.49], [5.316, 6.207, 15.874], [0.263, 1.46, 14.041], [8.063, 4.456, 13.647], [6.781, 2.169, 17.198], [5.394, 0.69, 15.58]]}, "structure_after_r2SCAN": {"cell_angstrom": [10.5, 10.5, 28.0], "elements": "O O O O O O Si O O O O O Si Si O O Si O O Si O O Si Si O O O Si O Si Si O O O O O Si O O O Si O O Si Si Si O Si Si Si Si Si O O Si Si O O O O O Si O O Si O O O O O O O Hf O Hf Hf O Hf Hf Hf O Hf O O O O O O O Hf Hf O Hf Hf O O O O Hf O O O Hf O O O O Hf O O O O O Hf O O O Hf Hf Hf O Hf O O O Hf Hf O O O O O O O O O O Hf Hf O O O Hf O Zr O O O Yb O Zr O Yb O O", "tags": "11011101000011110100001111110101011001101010001011111001111110011000000121112121222212212121211121221121211211122111211112222122112212222121112211111111111", "positions_angstrom": [[9.832, 3.817, 10.577], [3.836, 9.574, 12.269], [5.738, 10.232, 6.264], [8.561, 0.472, 15.416], [3.485, 4.768, 13.174], [4.37, 0.992, 10.622], [6.43, 6.566, 7.493], [10.181, 4.323, 13.16], [1.25, 0.537, 7.378], [0.655, 1.933, 5.257], [3.642, 8.702, 6.703], [6.142, 5.999, 9.014], [6.344, 2.44, 12.466], [4.999, 6.644, 10.01], [10.078, 1.271, 9.02], [5.244, 7.488, 14.105], [0.728, 7.141, 7.894], [2.252, 1.884, 9.38], [9.621, 7.134, 5.347], [8.644, 1.46, 8.232], [10.139, 5.967, 7.651], [3.02, 0.403, 5.584], [4.655, 4.702, 12.086], [0.5, 1.425, 12.489], [9.882, 8.891, 13.951], [9.599, 1.374, 11.61], [1.284, 5.403, 11.27], [3.048, 4.483, 14.711], [0.461, 9.756, 5.152], [6.077, 7.185, 12.754], [0.999, 1.764, 8.414], [4.203, 5.439, 10.732], [2.16, 6.698, 7.241], [0.78, 7.304, 9.511], [7.722, 3.09, 11.862], [4.944, 6.432, 6.778], [1.363, 0.512, 5.761], [7.933, 2.294, 9.438], [7.631, 7.589, 12.896], [7.773, 0.113, 8.006], [3.29, 0.631, 9.517], [8.379, 9.39, 5.835], [6.16, 0.832, 12.359], [7.14, 9.61, 6.892], [4.124, 10.233, 6.642], [3.674, 7.267, 7.413], [3.804, 1.419, 13.28], [10.28, 2.947, 6.242], [0.813, 6.944, 11.09], [9.229, 7.573, 13.344], [2.34, 9.461, 11.611], [8.835, 2.556, 10.782], [9.231, 6.412, 14.504], [0.056, 8.493, 7.298], [9.87, 8.713, 5.845], [4.527, 0.557, 12.18], [1.33, 10.546, 12.278], [1.88, 7.94, 11.787], [5.16, 3.235, 11.716], [3.549, 7.204, 17.034], [1.317, 2.736, 11.89], [9.252, 5.818, 6.295], [8.962, 2.128, 6.78], [5.569, 7.579, 11.232], [0.456, 4.11, 11.744], [9.746, 4.379, 5.651], [3.961, 7.389, 9.008], [6.796, 8.162, 7.556], [7.65, 5.815, 6.7], [4.055, 0.388, 8.135], [0.745, 3.134, 7.557], [2.452, 9.833, 10.022], [5.218, 7.49, 21.332], [6.63, 7.195, 17.227], [5.33, 1.006, 17.698], [7.342, 1.925, 15.509], [5.218, 3.606, 22.805], [7.03, 8.527, 18.675], [3.468, 4.902, 22.435], [1.389, 1.047, 17.811], [1.718, 3.607, 22.807], [6.969, 10.153, 22.432], [10.468, 1.124, 21.046], [6.968, 3.653, 20.85], [10.123, 10.501, 17.804], [5.22, 8.858, 22.803], [5.218, 0.799, 22.857], [1.473, 10.748, 15.944], [3.466, 3.652, 20.85], [8.498, 6.384, 16.541], [3.468, 10.153, 22.432], [8.773, 2.744, 19.239], [6.966, 4.902, 22.435], [10.265, 3.914, 18.597], [6.805, 10.345, 18.198], [1.674, 7.439, 19.127], [3.468, 1.125, 21.043], [8.832, 8.361, 16.72], [8.716, 7.489, 21.333], [10.472, 8.903, 20.846], [4.281, 4.77, 15.682], [8.319, 5.082, 18.228], [10.468, 10.15, 22.434], [10.324, 5.384, 16.932], [3.469, 6.375, 21.046], [0.797, 8.151, 16.846], [8.744, 3.454, 15.251], [1.718, 7.489, 21.33], [0.25, 2.716, 17.052], [2.38, 3.026, 14.908], [6.508, 2.974, 13.97], [8.718, 8.858, 22.804], [8.718, 0.799, 22.862], [6.902, 3.826, 18.781], [5.183, 2.316, 19.278], [4.028, 10.013, 17.475], [10.469, 3.65, 20.853], [10.041, 9.753, 15.765], [0.08, 8.783, 18.69], [3.495, 3.64, 18.719], [1.596, 2.485, 19.267], [5.219, 2.239, 21.332], [3.469, 8.902, 20.848], [1.718, 6.048, 22.858], [5.218, 6.049, 22.859], [1.657, 6.37, 17.016], [1.718, 2.239, 21.334], [8.719, 3.608, 22.807], [6.032, 5.497, 12.635], [1.943, 4.843, 18.314], [8.714, 6.048, 22.861], [6.967, 6.375, 21.045], [1.813, 9.974, 18.965], [6.972, 8.903, 20.847], [1.718, 8.857, 22.802], [6.97, 1.127, 21.044], [1.719, 0.798, 22.86], [3.392, 8.599, 18.65], [10.467, 4.903, 22.436], [5.19, 7.922, 19.276], [6.999, 5.557, 15.415], [8.828, 7.806, 19.26], [8.72, 2.24, 21.336], [10.466, 6.375, 21.047], [0.267, 3.478, 15.117], [1.762, 5.392, 15.172], [3.351, 2.088, 17.346], [9.923, 7.114, 11.922], [3.334, 1.119, 15.256], [5.127, 4.741, 18.416], [5.25, 6.515, 15.938], [0.199, 1.74, 14.038], [7.996, 4.693, 13.702], [6.82, 2.542, 17.285], [5.488, 1.034, 15.694]]}, "run_times": ["melt and quench of 2 cells with the learned potential PET-MAD, 64 runs (155 atoms): 2,494 to 3,785 s each on 4 vCPUs (AMD EPYC, Intel Xeon).", "r²SCAN relaxation in VASP, 128 runs (155 atoms): 905 to 5,719 s each on 16 vCPUs (AMD EPYC, Intel Xeon).", "HSE06 single point in VASP, 4 runs (155 atoms): 1,157 to 1,692 s each on 16 vCPUs (AMD EPYC, Intel Xeon)."]}